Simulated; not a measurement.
{"fragment": "SiH2I", "formula": "SiH2I", "covered_by": "F*, 18 in the cell, or 14.5 a nm²", "face": "tetragonal WSi₂(112)", "about": "Part of a network of reactions for the thermal atomic layer deposition of WSi2 on itself. The slab was cut from the crystal at rev-vdW-DF2's lattice (a = 3.226, c = 7.858 Å), and is 8.4 Å thick, with its lowest 57% of atoms held and Si outermost. In rev-vdW-DF2 it had the lowest surface energy of 19 endings of 9 low-index faces that aren't polar, each in its smallest cell, at chemical potentials midway between those of the film's equilibria with its two neighbouring solids. In rev-vdW-DF2's tests of this slab with Cl, CO and an adatom, a finer k-mesh than the energies' moved an energy of adsorption by up to 0.005 eV (0.3%), a wider cell (where the site was the same) by 0.04 eV (2.4%), and more held layers by 0.09 eV (5.5%), where the percentages are of those energies' mean size. Its outer atoms shift off their symmetric places, in patterns that lie within 0.02 eV a cell of one another. The film is taken to be this form of the crystal, though it may grow in another, or be amorphous.", "method": "Plane-wave PAW DFT in our DFT code. rev-vdW-DF2 made the structures and vibrations, from starts that learned potentials proposed, and r²SCAN+rVV10, optB88-vdW and RPBE are single points on those structures. optB88-vdW is close kin to rev-vdW-DF2, so their agreement shows little. RPBE has no dispersion, so it binds large fragments too weakly, to the slab and to each other. A star marks what is adsorbed. Energies are electronic, with no zero-point energy unless they say so. PET-MAD ran with D3 dispersion. The slab is W24Si60, with its lowest 48 atoms held, in a cell of 1.24 nm² by 25 Å, with a dipole correction. Its k-mesh is 2×2 shifted for structures and 3×3 for energies, which are extrapolated from a Gaussian smearing of 0.2 eV. Each energy had a search for lower electronic states. rev-vdW-DF2's also tested for a magnet, and the other methods have spin only where it found one. In a bond or a structure the slab's atoms are marked (s) and the layer's (l), and z is from the slab's highest atom under the layer alone. Atoms count as bonded within 1.22 times the sum of their covalent radii plus 0.1 Å, and hollows of different stacking aren't told apart. Wavenumbers are with the slab held still, so by the reduced mass the stretch of a bond to one of its atoms is too low, by up to about half where that atom is much the lighter. The layer is held still too, so the stretch of a heavy atom's bond to one of its light atoms can be several times too low. The layer's copies are spectators, and whatever the equation names is added to them. Every structure has that same count, which stay whole on the slab but are arranged anew, and its energy is taken against the layer alone, as its own search arranged it, which needn't be the lowest way. What is added can squeeze the spectators into the rest of a small cell, which can cost more than on a wide face at this coverage. Only a metal atom that is added, bare or in a complex, may bond to spectators, and not if one of its ligands is their like. Any other bond to one counts as another species, and so as another step. Whether such a layer would form, or last at a process's temperature, isn't tested here.", "the_layer_alone_in_rev-vdW-DF2": {"copies_by_their_bonds": {"F to 1 Si": 12, "F to 1 Si and 1 W": 4, "F to 2 Si": 2}, "it_rebuilds_the_face": "It moves atoms of the slab by up to about 1.5 Å."}, "known_errors": ["Against 9 binding energies of H, O and small molecules on Ru, Rh and Ir, derived from measurements, the mean absolute error was 0.33 eV (29% of the mean size) in rev-vdW-DF2, 0.49 (43%) in r²SCAN+rVV10, 0.33 (29%) in optB88-vdW and 0.29 (25%) in RPBE. In rev-vdW-DF2, all of them were too strong. RPBE's error is mostly that of NH₃ and two alkanes, which it binds too weakly or not at all. In rev-vdW-DF2, 7 differences between them of over 0.2 eV (0.61 on average) were 25% off, and 100% had the right sign. So rev-vdW-DF2 missed our pass mark (0.2 eV and 25%, with differences under 50% off and 85% right in sign). Trends between faces are barely tested. No measured case had a halogen, a precursor or a large ligand, or was on Mo or a compound.", "That check is of clean faces. Among spectators only two values were checked, water's binding among O on Ru and CO's barrier to burning among O on Rh (with 0.44 of a layer, against the measured 0.5), and the mean absolute error was 0.18 eV (20% of the mean size) in rev-vdW-DF2, 0.33 (37%) in r²SCAN+rVV10, 0.18 (21%) in optB88-vdW and 0.27 (30%) in RPBE. These are too few for a pass.", "A lower arrangement may exist. A fragment that is no step's reactant has seldom had such a start.", "Of 161 random states and tops on covered faces, a search twice as long from another seed found one lower by over 0.1 eV for 29 (18%), by 1.12 eV at most, and only a higher one for 25. It found one for 1 of the 2 that had none.", "In 14 random cases with no spin in the narrower cells, VASP's r²SCAN+rVV10 gave the saddles' heights over their two ends within 0.008 eV of this program's on average (1.0% of their mean size), and 0.04 eV at worst."], "search": "The learned potential PET-MAD relaxed 124 starts, and then 64 changes to the lowest. Some were set aside, as one of the slab's atoms left its site (27 starts); a spectator rose out of contact with the slab (18 starts); it bonded to a spectator (6 starts); it broke up (5 starts). Another learned potential relaxed the lowest again. DFT relaxed 4 of the proposed structures.", "reaction": "SiH4(g) + HI(g) → SiH2I* + 1.5 H2(g)", "its_energy_eV": {"covered": {"r²SCAN+rVV10": -0.58, "optB88-vdW": -0.72, "RPBE": 0.52, "signs": "differ, but only by RPBE's"}, "clean": {"rev-vdW-DF2": -1.74, "r²SCAN+rVV10": -1.85, "optB88-vdW": -1.8, "RPBE": -1.16}}, "rise_from_the_clean_face_eV": {"r²SCAN+rVV10": 1.27, "optB88-vdW": 1.08, "RPBE": 1.68, "signs": "agree"}, "in_rev-vdW-DF2": {"bonded": "Si to 1 Si", "bonded_on_the_clean_face": "Si to 1 Si", "bonds_to_the_slab_Å": {"Si1–Si(s)": [2.4]}, "own_bonds_Å": {"Si1–H2": 1.49, "Si1–H3": 1.49, "Si1–I4": 2.48}, "bader_charge_e": 0.24, "bader_charges_e": {"Si1": 1.88, "H2": -0.59, "H3": -0.6, "I4": -0.44}, "work_function_eV": {"the_layer_alone": 6.69, "with_it": 6.28}, "wavenumbers_cm-1": "29 37 67 96 274 344 425 621 715 877 2175 2204", "to_the_nearest_spectators_Å": ["Si1–F(l) 2.98", "Si1–F(l) 3.19", "Si1–F(l) 3.37"], "structure_Å": "Si1 0.00 0.00 1.62; H2 1.20 0.58 2.28; H3 -1.26 0.63 2.08; I4 -0.08 -2.41 2.19; Si(s) 0.35 0.06 -0.75; F(l) 1.62 -1.38 -0.46; F(l) -2.10 1.68 -0.09; F(l) -0.22 3.20 0.58"}, "doubts": ["Some of these results are doubtful; see the notes after them."], "notes_on_the_results": {"doubts": ["SiH2I*, with the layer, moves an atom of the slab by about 1.98 Å, so it doesn't simply lie on the face as that was cut.", "In rev-vdW-DF2 1 of 5 starts of SiH2I* on the clean face didn't stay as they were. The lowest of those became SiH2* + I*, 0.48 eV below the given state, which may be short-lived."]}, "run_times": ["a search for a fragment's layers with the learned potential PET-MAD (113 atoms): 4,293 s on 16 vCPUs (AMD EPYC).", "anneals by molecular dynamics, and relaxations with a learned potential, and not DFT (102 atoms): 101 s on one shared H100.", "relaxations with a learned potential, and not DFT, 2 runs (102 to 106 atoms): 2 s each on one shared H100.", "rev-vdW-DF2 relaxation of a slab in our DFT code, 9 runs (102 to 106 atoms): 96 to 426 s each on 16 vCPUs (AMD EPYC, Intel Xeon).", "rev-vdW-DF2 single point on a slab in our DFT code, with a search for lower electronic states, 5 runs (102 to 106 atoms): 22 to 332 s each on 16 vCPUs (AMD EPYC, Intel Xeon).", "a search for a fragment's poses with the learned potential PET-MAD (88 atoms): 162 s on 16 vCPUs (Intel Xeon).", "a search for a fragment's poses among spectators with the learned potential PET-MAD (106 atoms): 1,056 s on 16 vCPUs (AMD EPYC).", "r²SCAN+rVV10 single point on a slab in our DFT code, with a search for lower electronic states, 3 runs (102 to 106 atoms): 106 to 190 s each on 16 vCPUs (AMD EPYC).", "optB88-vdW single point on a slab in our DFT code, with a search for lower electronic states, 3 runs (102 to 106 atoms): 51 to 92 s each on 16 vCPUs (AMD EPYC, Intel Xeon).", "RPBE single point on a slab in our DFT code, with a search for lower electronic states, 3 runs (102 to 106 atoms): 36 to 53 s each on 16 vCPUs (AMD EPYC, Intel Xeon).", "rev-vdW-DF2 force constants of an adsorbate by finite differences in our DFT code (106 atoms): 1,036 s on 16 vCPUs (Intel Xeon)."]}